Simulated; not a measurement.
{"formula": "Na2In2SiS6", "space_group": "Cc", "property": "elastic stiffness", "method": {"name": "r²SCAN, from the stresses under strains of about 1% with the atoms relaxed, at 0 K", "program": "dft", "known_error": "In our tests of r²SCAN on semiconductors and insulators without moments, the bulk modulus was typically 6% from the measured one (167 crystals), and the shear modulus 4%, mostly too high (57)."}, "notes": ["The constants are the independent ones, in Voigt's notation, with x along a and y in the plane of a and b.", "The first three moduli are a polycrystal's, as Hill's means of Reuss's and Voigt's bounds, and they give the sound speeds and the Debye temperature. The hydrostatic bulk modulus is a single crystal's, in the limit of zero pressure. The minimum conductivity is Cahill's estimate of what vibrations alone would carry in the same solid fully disordered, at high temperature, and isn't the crystal's.", "An elastically stable crystal can still have unstable vibrations.", "The remaining notes are on the crystal's structure and ground state.", "The gap in r²SCAN is typically 20 to 30% too narrow, by our tests."], "values": {"bulk_modulus_GPa": 24.7, "shear_modulus_GPa": 10.8, "young_modulus_GPa": 28.3, "poisson_ratio": 0.31, "elastically_stable": true, "elastic_constants_GPa": {"C11": 41.2, "C12": 24.0, "C13": 19.4, "C22": 30.2, "C23": 13.3, "C33": 44.5, "C44": 9.4, "C55": 14.4, "C66": 14.8, "C15": -1.7, "C25": -0.3, "C35": -4.3, "C46": 0.4}, "density_g_per_cm3": 2.96, "hydrostatic_bulk_modulus_GPa": 23.9, "bulk_modulus_bounds_GPa": [23.9, 25.5], "shear_modulus_bounds_GPa": [9.9, 11.7], "universal_anisotropy_index": 0.93, "bulk_over_shear_modulus": 2.28, "young_moduli_along_x_y_z_GPa": [20.1, 16.1, 34.2], "linear_compressibilities_along_x_y_z_per_TPa": [3.98, 23.8, 14.1], "longitudinal_sound_speed_km_per_s": 3.63, "transverse_sound_speed_km_per_s": 1.91, "mean_sound_speed_km_per_s": 2.13, "debye_temperature_K": 217, "minimum_lattice_thermal_conductivity_W_per_m_K": 0.48}, "measured": ["Measured: density 3.065 g/cm³ (monoclinic, single crystal, X-ray density)."], "structure": {"cell": {"a": 12.023, "b": 7.901, "c": 12.318, "beta": 108.26}, "sites": [["Na", "4a", 0, 0.0718, 0], ["Na", "4a", 0.2199, 0.2915, 0.6811], ["In", "4a", 0.0433, 0.4116, 0.3175], ["In", "4a", 0.3606, 0.0524, 0.0157], ["Si", "4a", 0.2978, 0.2176, 0.2592], ["S", "4a", 0.0235, 0.279, 0.4901], ["S", "4a", 0.2235, 0.0071, 0.3188], ["S", "4a", 0.2243, 0.2354, 0.079], ["S", "4a", 0.256, 0.4432, 0.3359], ["S", "4a", 0.421, 0.2045, 0.6333], ["S", "4a", 0.4841, 0.2181, 0.3083]], "relaxed_in": "r²SCAN", "starting_structure": "a measured one from the Crystallography Open Database"}, "ground_state": {"method": "r²SCAN", "program": "dft", "energy_above_hull_meV_per_atom": 0, "magnetic_order": "none"}, "run_times": {"this_property": ["r²SCAN relaxation in a fixed cell for the elastic constants, 9 runs (22 atoms, 32 k-points): from 18 s (3 steps) to 44 s (6 steps) on 16 vCPUs (AMD EPYC), summing to 5.0 min."]}}